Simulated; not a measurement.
{"formula": "PrCuO2", "space_group": "R-3m", "property": "Seebeck coefficient against doping and temperature", "of": {"carriers": "electrons"}, "method": {"name": "Boltzmann equation at a constant relaxation time, on r²SCAN's bands with spin–orbit coupling", "program": "VASP 6.6.1 and BoltzTraP2 26.3.1", "known_error": "In our only tests with gaps over 1 eV in r²SCAN, on three oxides and TiCoSb, whose gaps reach 2.2 eV, it fell short of all 14 measured coefficients, typically by a third."}, "notes": ["The bands are VASP's, with its own PAW files, since our DFT code can't give spin–orbit coupling with the PAW files that we made to hold 4f in the core. So their gap without the coupling can differ from the ground state's.", "BoltzTraP2 interpolated the bands from 213 k-points that symmetry leaves distinct, and misses further points near the edges by about 1 meV.", "Each mass is that of one parabolic band with as many electrons and the same conductivity or Seebeck coefficient.", "The values without an axis are for grains of all orientations side by side.", "While one sign of carrier conducts, the coefficient depends on how the relaxation time changes with energy, and not on its length. The second set of values has scattering in proportion to the density of states, which in doped crystals missed measurements by more, nearly always falling short, and sometimes had the wrong sign.", "The highest power factor is sought among the dopings of 10¹⁷ to 10²¹ per cm³ that give the coefficient the carriers' own sign, and leave the Fermi level within 0.5 eV of the gap.", "Doping only moves the Fermi level in the static crystal's bands, which is crude at 10²¹ per cm³. Phonon drag and polarons are left out, and whether the crystal can be so doped or so heated isn't calculated.", "The remaining notes are on the crystal's structure and ground state.", "Pr is calculated as trivalent, with its 4f electrons held in the core, so their moment and levels are left out. Its PAW file is pslibrary's, regenerated with an added f projector that was set by agreement with VASP.", "r²SCAN binds monovalent Cu in oxides too weakly against divalent Cu and the metal, by about 0.1 eV for each Cu atom in our test against measurement. So it makes Cu₂O unstable against CuO and Cu, though the real one is stable. Pr's filled 4f level can really lie above the anions' bands, and narrow the gap greatly.", "r²SCAN puts Cu's and Ag's filled d levels too high, so such a compound's gap is typically 0.8 to 1.5 eV too narrow, and can close."], "structure": {"cell": {"a": 3.796, "c": 17.014}, "sites": [["Pr", "3a", 0, 0, 0], ["Cu", "3b", 0, 0, 0.5], ["O", "6c", 0, 0, 0.3944]], "relaxed_in": "r²SCAN", "starting_structure": "a measured one from the Crystallography Open Database"}, "values": {"net_doping_per_cm3": [1e+18, 1e+19, 1e+20, 1e+21], "seebeck_coefficient_microvolt_per_K": {"300 K": [-547, -350, -166, -47], "600 K": [-638, -440, -248, -91], "900 K": [-694, -496, -301, -129]}, "seebeck_coefficient_with_scattering_by_density_of_states_microvolt_per_K": {"300 K": [-496, -300, -124, -21], "600 K": [-585, -387, -196, -45], "900 K": [-635, -437, -242, -71]}, "seebeck_coefficient_by_axis_microvolt_per_K": {"a": {"300 K": [-546, -349, -165, -45], "600 K": [-637, -439, -246, -88], "900 K": [-691, -493, -297, -124]}, "c": {"300 K": [-549, -352, -168, -49], "600 K": [-642, -445, -252, -97], "900 K": [-702, -503, -308, -139]}}, "conductivity_over_relaxation_time_1e18_per_ohm_m_s": {"300 K": [0.043, 0.43, 4.2, 36], "600 K": [0.04, 0.4, 4.0, 35], "900 K": [0.037, 0.37, 3.7, 33]}, "conductivity_over_relaxation_time_by_axis_1e18_per_ohm_m_s": {"a": {"300 K": [0.045, 0.45, 4.4, 37], "600 K": [0.042, 0.42, 4.1, 35], "900 K": [0.038, 0.38, 3.8, 33]}, "c": {"300 K": [0.039, 0.39, 3.8, 35], "600 K": [0.037, 0.37, 3.7, 34], "900 K": [0.035, 0.35, 3.5, 32]}}, "fermi_level_above_the_conduction_band_bottom_eV": {"300 K": [-0.1, -0.04, 0.04, 0.22], "600 K": [-0.26, -0.14, -0.01, 0.2], "900 K": [-0.44, -0.26, -0.07, 0.18]}, "conductivity_mass_in_electron_masses": {"300 K": [0.65, 0.65, 0.67, 0.78], "600 K": [0.7, 0.7, 0.71, 0.81], "900 K": [0.75, 0.76, 0.77, 0.86]}, "seebeck_mass_in_electron_masses": {"300 K": [1.5, 1.5, 1.5, 1.6], "600 K": [1.5, 1.5, 1.5, 1.6], "900 K": [1.6, 1.6, 1.6, 1.7]}, "highest_power_factor_over_relaxation_time_1e10_W_per_m_K2_s": {"300 K": 12, "600 K": 32, "900 K": 55}, "doping_at_that_power_factor_per_cm3": {"300 K": 2e+20, "600 K": 4e+20, "900 K": 8e+20}, "seebeck_coefficient_at_that_power_factor_microvolt_per_K": {"300 K": -137, "600 K": -139, "900 K": -144}, "gap_of_these_bands_eV": 2.54}, "ground_state": {"method": "r²SCAN", "program": "our DFT code", "energy_above_hull_meV_per_atom": 35, "magnetic_order_without_4f_moments": "none"}, "notes_on_the_results": {"notes": ["The bands have a gap of 2.54 eV, against a gap of 2.60 eV without spin–orbit coupling. The 4f electrons of Pr are held in the core. That leaves out their moments, which would scatter the carriers, and their levels, which may lie in the gap and trap them.", "Within 0.3 eV of their bottom, the conduction bands have minima at the zone-boundary point k = (0.5, 0, 0.5) (3 valleys). Here k is in the reciprocal axes of the conventional cell. Valleys with a barrier of under 15 meV between them count as one."]}, "run_times": {"this_property": ["VASP, r²SCAN single point, 2 runs (4 atoms): 22 s (108 k-points, light settings) and 40 s (320 k-points) on 4 vCPUs (AMD EPYC).", "VASP, r²SCAN single point with band energies (4 atoms, 196 k-points, bands at 108 k-points): 69 s on 4 vCPUs (AMD EPYC).", "VASP, r²SCAN+SOC single point with band energies, 3 runs (4 atoms, 196 k-points): from 2.8 min (bands at 34 k-points) to 5.0 min (bands at 139 k-points) on 16 vCPUs (AMD EPYC), summing to 12 min.", "BoltzTraP2, band interpolation and Boltzmann transport (4 atoms, 5 bands, 213 irreducible k-points): 9 s on 4 vCPUs (Intel Xeon).", "BoltzTraP2, band interpolation and search for valleys (4 atoms, 5 bands, 213 irreducible k-points): 7 s on 4 vCPUs (Intel Xeon).", "Together these used 3.3 vCPU-hours."]}}